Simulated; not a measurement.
{"step": "CH3NC(CH3)NCH2* + O* → CH3NC(CH3)NCH* + OH*", "face": "Co(0001)", "about": "Part of a network of reactions for the thermal atomic layer deposition of Co on itself. The slab was cut from the crystal at rev-vdW-DF2's lattice (a = 2.478, c = 4.003 Å), and is 6.0 Å thick, with its lowest 50% of atoms held. It's a magnet in rev-vdW-DF2, with up to 1.7 μB on an atom, and the learned potentials that proposed its structures take no spin. In rev-vdW-DF2's tests of this slab with Cl, CO and an adatom, a finer k-mesh than the energies' moved an energy of adsorption by up to 0.02 eV (1.2%), a wider cell (where the site was the same) by 0.01 eV (0.7%), and more held layers by 0.02 eV (0.9%), where the percentages are of those energies' mean size. r²SCAN+rVV10 makes the clean slab a stronger magnet than rev-vdW-DF2 does (1.80 μB an atom against 1.67), and can stand apart on it: counted from CH₄ and H₂, it puts a C atom 0.67 eV higher, against at most 0.13 on the pure metals without spin.", "method": "Plane-wave PAW DFT in our DFT code. rev-vdW-DF2 made the structures and vibrations, from starts that learned potentials proposed, and r²SCAN+rVV10, optB88-vdW and RPBE are single points on those structures. optB88-vdW is close kin to rev-vdW-DF2, so their agreement shows little, and RPBE has no dispersion, so it binds large fragments too weakly. A star marks what is adsorbed. Each fragment is alone in its cell on a clean face, where a film that grows is crowded and rough. Energies are electronic, with no zero-point energy unless they say so. The slab is Co64, with its lowest 32 atoms held, in a cell of 0.85 nm² by 22.5 Å, with a dipole correction. Its k-mesh is 2×2 shifted for structures and 3×3 shifted for energies, which are extrapolated from a Gaussian smearing of 0.2 eV. Each energy had a search for lower electronic states. rev-vdW-DF2's also tested for a magnet, and the other methods have spin only where it found one. Wavenumbers are with the slab held still, so by the reduced mass the stretch of a bond to one of its atoms is too low, by up to about half where that atom is much the lighter. Reactants and products are each at their lowest found, and apart, from runs that aren't among those timed here. Atoms count as bonded within 1.22 times the sum of their covalent radii plus 0.1 Å, and hollows of different stacking aren't told apart.", "search": "The learned potential PET-MAD began 18 scans and 40 guesses with the bonds half made, and refined the lowest, which it also tried at 24 other places. Another learned potential climbed from 32 copies of the lowest tops. DFT tried 4 of the lowest paths, and a lower one may exist. Moves between sites and conformers are taken to be faster than the step. One calculator jumped between all these structures, which is the likely cause of any warning on its trajectory's energy.", "known_errors": ["Against 15 barriers of small molecules on Ru, Rh, Ir and NiAl, derived from measurements (three are those of functionals that match molecular beams, one of them RPBE), the mean absolute error was 0.41 eV (46% of the mean size) in rev-vdW-DF2, 0.50 (55%) in r²SCAN+rVV10, 0.35 (39%) in optB88-vdW and 0.16 (18%) in RPBE. On average rev-vdW-DF2 put the 7 from the gas 0.56 eV (77%) too low, the 5 splittings on the surface 0.29 eV (31%) too low and the 3 recombinations 0.28 eV (22%) too high. In rev-vdW-DF2, 29 differences between them of over 0.2 eV (0.87 on average) were 58% off, and 86% had the right sign. So rev-vdW-DF2 missed our pass mark (0.2 eV and 25%, with differences under 50% off and 85% right in sign). RPBE met it. Trends between faces are barely tested. No measured case had a halogen, a precursor or a large ligand, or was on Mo or a silicide.", "A random 162 steps were searched again on PET-MAD alone, about three times as hard and from another seed. In rev-vdW-DF2 its top was over 0.1 eV lower (about 14% of a typical barrier) in 24, and that much higher in 11. Only 10 of the lower ones were converged saddles that lead to the products, and those were at most 0.5 eV lower.", "As a test of the program alone, VASP made r²SCAN+rVV10 single points on the same structures for 1099 steps of smaller fragments without spin. Its barriers differed from our DFT code's by a mean 0.004 eV (0.6% of their mean size), and by at most 0.03."], "outcome": "The top is a saddle that was converged on DFT's forces, with a negative curvature along its mode. DFT relaxations from its two sides gave the structures before and after it. Those could stop at 0.05 eV/Å, so either may be a shelf and no true minimum.", "top_above_the_reactants_eV": {"rev-vdW-DF2": 0.94, "r²SCAN+rVV10": 0.71, "optB88-vdW": 1.06, "RPBE": 1.01, "range": "0.35 eV, 38% of their mean size (0.35 eV without RPBE)"}, "reaction_energy_eV": {"rev-vdW-DF2": 0.07, "r²SCAN+rVV10": -0.14, "optB88-vdW": 0.14, "RPBE": 0.11, "range": "0.28 eV, 243% of their mean size (0.28 eV without RPBE)", "signs": "differ"}, "rates": {"about": "By transition-state theory, at kT/h over the highest in free energy of the top and the two sides, with no tunnelling, diffusion or count of equivalent paths. Where two fragments meet, a constant is per site, and is to be multiplied by both coverages. The adsorbate's atoms vibrate harmonically on a rigid slab, with imaginary modes and those under 50 cm⁻¹ raised to that, which understates the entropy of what is loosely bound.", "°C": [200, 300, 400], "forward": {"rev-vdW-DF2_zero_point_change_to_the_top_eV": -0.14, "rev-vdW-DF2_prefactor_over_the_top_at_300_°C_per_s": "6.4e+12", "log10_rate_constant_per_s": {"rev-vdW-DF2": [4.2, 5.8, 6.9], "r²SCAN+rVV10": [6.7, 7.8, 8.6], "optB88-vdW": [3.0, 4.8, 6.0], "RPBE": [3.5, 5.2, 6.4], "range": [3.7, 3.0, 2.6], "range_without_RPBE": [3.7, 3.0, 2.6]}}, "backward": {"rev-vdW-DF2_zero_point_change_to_the_top_eV": -0.12, "rev-vdW-DF2_prefactor_over_the_top_at_300_°C_per_s": "4.3e+12", "log10_rate_constant_per_s": {"rev-vdW-DF2": [4.5, 6.0, 7.0], "r²SCAN+rVV10": [4.8, 6.2, 7.1], "optB88-vdW": [4.2, 5.6, 6.7], "RPBE": [4.2, 5.7, 6.7], "range": [0.6, 0.6, 0.4], "range_without_RPBE": [0.6, 0.6, 0.4]}}}, "in_rev-vdW-DF2": {"apart": {"CH3NC(CH3)NCH2*": "C to 1 Co; N to 2 Co; N to 1 Co", "O*": "O to 3 Co", "CH3NC(CH3)NCH*": "C to 2 Co; N to 2 Co; N to 1 Co", "OH*": "O to 3 Co"}, "along_the_path": {"before": {"eV_against_the_top_on_the_structures_mesh": -0.69, "parting_C1–H3_Å": 1.11, "forming_H3–O15_Å": 2.15, "bonded": "C to 2 Co; N to 2 Co; N to 1 Co; O to 3 Co"}, "top": {"eV_against_the_top_on_the_structures_mesh": 0.0, "parting_C1–H3_Å": 1.45, "forming_H3–O15_Å": 1.26, "bonded": "C to 2 Co; H to 1 Co; N to 2 Co; N to 1 Co; O to 3 Co"}, "after": {"eV_against_the_top_on_the_structures_mesh": -0.5, "parting_C1–H3_Å": 2.5, "forming_H3–O15_Å": 0.98, "bonded": "C to 2 Co; N to 2 Co; N to 1 Co; O to 2 Co"}}, "at_the_top": {"bonds_to_the_slab_Å": {"C1–Co(s)": [2.02, 2.09], "H3–Co(s)": [1.8], "N4–Co(s)": [2.0, 2.02], "N10–Co(s)": [1.99], "O15–Co(s)": [1.9, 1.91, 2.18]}, "own_bonds_Å": {"C1–N4": 1.39, "N4–C5": 1.39, "C5–C6": 1.5, "C5–N10": 1.3, "N10–C11": 1.45}, "bader_charge_e": -1.38, "bader_charges_e": {"C1": -0.01, "N4": -1.14, "C5": 0.99, "C6": 0.02, "N10": -1.13, "C11": 0.33, "O15": -1.0}, "work_function_eV": {"clean": 5.21, "with_it": 3.7}, "d_band_centre_of_the_bonded_atoms_when_clean_eV": -1.39, "moment_of_the_cell_μB": {"clean": 106.89, "with_it": 106.22}, "largest_move_of_a_slab_atom_Å": 0.15, "wavenumbers_cm-1": "1499i 57 70 93 111 132 183 211 234 270 321 340 377 404 448 516 535 562 630 735 801 937 1001 1049 1077 1102 1119 1179 1196 1269 1349 1381 1414 1416 1420 1427 1442 1568 2906 2935 2957 2961 2991 3003 3062", "structure_Å": "C1 0.00 0.00 1.68; H2 0.22 -0.72 2.48; H3 -1.39 0.39 1.71; N4 0.75 1.17 1.64; C5 1.70 1.55 2.58; C6 1.50 1.09 3.99; H7 1.78 0.03 4.07; H8 0.44 1.17 4.27; H9 2.11 1.66 4.71; N10 2.68 2.26 2.11; C11 3.73 2.81 2.96; H12 4.62 2.16 2.92; H13 3.41 2.93 4.00; H14 4.02 3.79 2.56; O15 -2.49 0.90 1.38; Co(s) -1.10 -0.04 -0.01; Co(s) 1.37 0.03 0.10; Co(s) 0.21 2.25 0.04; Co(s) 2.72 2.26 0.12; Co(s) -2.32 2.27 0.07; Co(s) -3.60 0.04 0.08"}}, "run_times": ["a search for a fragment's poses with the learned potential PET-MAD (78 atoms): 495 s on 16 vCPUs (AMD EPYC).", "a search for a step's saddles with the learned potential PET-MAD (79 atoms): 1,374 s on 16 vCPUs (AMD EPYC).", "rev-vdW-DF2 search for a saddle and its ends in our DFT code, with the learned potential PET-MAD choosing the steps, 2 runs (79 atoms): 587 to 2,024 s each on 16 vCPUs (AMD EPYC, Intel Xeon).", "rev-vdW-DF2 relaxation of a slab in our DFT code (64 atoms): 82 s on 16 vCPUs (Intel Xeon).", "rev-vdW-DF2 single point on a slab in our DFT code, with a search for lower electronic states, 3 runs (64 to 79 atoms): 138 to 294 s each on 16 vCPUs (AMD EPYC, Intel Xeon).", "r²SCAN+rVV10 single point on a slab in our DFT code, with a search for lower electronic states, 2 runs (64 to 79 atoms): 241 to 290 s each on 16 vCPUs (AMD EPYC).", "optB88-vdW single point on a slab in our DFT code, with a search for lower electronic states, 2 runs (64 to 79 atoms): 277 to 437 s each on 16 vCPUs (Intel Xeon).", "RPBE single point on a slab in our DFT code, with a search for lower electronic states, 2 runs (64 to 79 atoms): 124 to 236 s each on 16 vCPUs (AMD EPYC, Intel Xeon).", "searches for saddles and their ends with a learned potential, and not DFT (79 atoms): 27 s on one shared H100.", "rev-vdW-DF2 force constants of an adsorbate by finite differences in our DFT code, 3 runs (79 atoms): 738 to 1,307 s each on 16 vCPUs (AMD EPYC, Intel Xeon)."]}